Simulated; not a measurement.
{"formula": "RuOF2", "space_group": "P2_1/c", "property": "orbital make-up of the electronic states", "method": {"name": "r²SCAN, with Löwdin's projections of the states", "program": "our DFT code", "known_error": "In our tests on 61 crystals, our DFT code and VASP agreed within 0.05 eV on a centre and 1 point on a share nine times in ten, but another choice of orbitals often changes a share by 10 to 60% of itself, and typically moves a centre by 0.1 eV, or by 0.3 for an early metal's d and 0.7 for a metal's p."}, "notes": ["Our DFT code projects the states on free atoms' orbitals, made orthogonal by Löwdin's method, and our own script averages over energy, so counts and shares are approximate.", "A shell's centre is the mean energy of the middle 80% of its filled states, over all its element's atoms, and its marks are the means around their 10% and 90% points. Its count includes its share of the bonds, so a formally empty shell has one too.", "What a shell has below the lowest energy that is counted, as in the 2s bands of N, O and F, is left out, so its count can be short.", "Energies are from the valence-band top, and states are counted down to −12 eV. A shell may have gaps between its marks, so its centre is a mean and needn't be a level. Weight in a distant band can pull a mark far out, and the centre too.", "The shares of the highest filled and the lowest empty state are means over any states that are degenerate with them. Those within 0.3 eV can differ, since a flatter band nearby can outweigh that state.", "The rest of the states lies in shells that aren't named, such as most elements' outer s, or in no orbital, as between the atoms. Most metals' empty p shells aren't projected on, so their neighbours' counts and shares take in part of that weight.", "The remaining notes are on the crystal's structure and ground state.", "r²SCAN can choose the wrong magnetic order, or give one to a crystal that really has none."], "caution": "The crystal's structure or ground state is in some doubt; see the notes after the results.", "structure": {"cell": {"a": 5.285, "b": 4.674, "c": 9.688, "beta": 120.58}, "sites": [["Ru", "4e", 0.1532, 0.0146, 0.394], ["O", "4e", 0.1467, 0.2164, 0.7599], ["F", "4e", 0.1514, 0.7183, 0.0752], ["F", "4e", 0.4875, 0.7115, 0.9123]], "relaxed_in": "r²SCAN", "starting_structure": "a calculated one from the Alexandria database"}, "values": {"filled_shells": {"Ru 4d": {"electrons_per_atom": 5.8, "centre_eV": -3.43, "lower_mark_eV": -7.4, "upper_mark_eV": -0.3}, "O 2p": {"electrons_per_atom": 4.6, "centre_eV": -4.74, "lower_mark_eV": -7.3, "upper_mark_eV": -1.6}, "F 2p": {"electrons_per_atom": 5.5, "centre_eV": -5.24, "lower_mark_eV": -7.1, "upper_mark_eV": -3.3}}, "shares_within_0.3_eV_of_the_valence_band_top_percent": {"Ru 4d": 67, "O 2p": 16, "F 2p": 14, "the rest": 3}, "shares_within_0.3_eV_of_the_conduction_band_bottom_percent": {"Ru 4d": 68, "O 2p": 18, "F 2p": 11, "the rest": 3}, "shares_of_the_highest_filled_state_percent": {"Ru 4d": 64, "F 2p": 19, "O 2p": 15, "the rest": 2}, "shares_of_the_lowest_empty_state_percent": {"Ru 4d": 71, "O 2p": 18, "F 2p": 8, "the rest": 4}}, "ground_state": {"method": "r²SCAN", "program": "our DFT code", "energy_above_hull_meV_per_atom": 55, "magnetic_order": "antiferromagnetic"}, "notes_on_the_results": {"notes": ["The remaining notes are on the crystal's structure and ground state.", "The crystal's relaxation began in space group Pnna with 16 atoms in the primitive cell, and didn't keep that symmetry.", "Another structure of this formula, one from OQMD in space group Immm, lies 34 meV per atom below the crystal.", "Against the structure on which the magnetic orders were first compared, the lowest one's relaxation strains the crystal by up to 2.6% and shifts atoms by up to 0.19 Å.", "Without a U, the gap in r²SCAN of a compound with moments on an open d shell can be several times too narrow.", "The ground state leaves out spin–orbit coupling, which is strong on Ru, and can change or remove the moments, and with them the order and any gap."]}, "run_times": {"this_property": ["Our DFT code, r²SCAN single point with density of states (32 atoms, 96 k-points, 504-point k-mesh for the density of states, spin-polarised): 3.0 min on 16 vCPUs (AMD EPYC)."]}}